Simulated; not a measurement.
{"formula": "Ca2AlTiO5", "space_group": "Cc", "property": "band gap and magnetic moments under pressure", "method": {"name": "r²SCAN+U (U = 1.4 eV on Ti), from cells of slightly less and more volume with the shape and atoms relaxed, at 0 K", "program": "dft", "known_error": "In our tests of r²SCAN on nine mostly stiff crystals without moments, the gap's dE/d ln V was on average 1.0 eV from the measured one and its dE/dP 7 meV per GPa, though a soft crystal's error per GPa can be many times that, and those tests say nothing of a magnet's slopes."}, "notes": ["The remaining notes are on the crystal's structure and ground state.", "r²SCAN+U can choose the wrong magnetic order, or give one to a crystal that really has none.", "A U can give moments to a compound with one d electron that really has none, as it does the metal SrVO₃, and VO₂, whose ions really pair.", "With a U, an order of the d orbitals can distort a crystal far more than it really does."], "caution": "The crystal's structure or ground state is in some doubt; see the notes after the results.", "structure": {"cell": {"a": 15.404, "b": 5.653, "c": 5.456, "beta": 110.07}, "sites": [["Ca", "4a", 0, 0.2209, 0], ["Ca", "4a", 0.2263, 0.2754, 0.1593], ["Al", "4a", 0.3606, 0.1781, 0.7855], ["Ti", "4a", 0.1122, 0.2511, 0.5827], ["O", "4a", 0.0934, 0.4577, 0.8444], ["O", "4a", 0.1308, 0.0429, 0.3212], ["O", "4a", 0.2598, 0.332, 0.7597], ["O", "4a", 0.359, 0.0871, 0.4656], ["O", "4a", 0.4654, 0.3267, 0.9189]], "relaxed_in": "r²SCAN+U (U = 1.4 eV on Ti)", "starting_structure": "a calculated one from the Materials Project"}, "values": {"gap_slope_with_pressure_meV_per_GPa": -28.7, "gap_slope_with_log_volume_eV": 3.75, "least_direct_gap_slope_with_log_volume_eV": 3.98, "log_moment_slope_with_log_volume": 0.15, "hydrostatic_bulk_modulus_GPa": 131}, "ground_state": {"method": "r²SCAN+U", "program": "dft", "energy_above_hull_meV_per_atom": 13, "band_gap_eV": 1.11, "magnetic_order": "ferromagnetic", "kind_of_order_is_decided_in_this_method": false}, "notes_on_the_results": {"notes": ["With 2% less and more volume (steps of 0.02 in ln V), and the shape and atoms relaxed, in the same magnetic order, the pressure changes by +2.72 and −2.51 GPa, which is a bulk modulus of 131 GPa. Each 1% of volume changes a by 0.34%, b by 0.24% and c by 0.36%, and the angles too.", "The r²SCAN+U gap changes by −75 meV when squeezed and by +75 meV when stretched, so dE/d ln V is 3.75 eV and dE/dP is −28.7 meV per GPa.", "The least direct gap changes by −80 meV when squeezed and by +80 meV when stretched, so its dE/d ln V is 3.98 eV and its dE/dP is −30.5 meV per GPa.", "The integral of the spin density's size, which is 0.12 μB per atom, changes by −0.30% when squeezed and by +0.31% when stretched, so d ln m/d ln V is 0.15. The net moment doesn't change.", "The remaining notes are on the crystal's structure and ground state.", "The crystal's relaxation began in space group Ima2 with 18 atoms in the primitive cell, and didn't keep that symmetry.", "The magnetic order is undecided, since the lowest states are too close to rank with confidence."]}, "run_times": {"this_property": ["r²SCAN+U relaxation in a fixed cell, 9 runs (18 atoms, 200 k-points, spin-polarised): from 23 s (2 steps) to 2.8 min (6 steps) on 16 vCPUs, summing to 13 min.", "r²SCAN+U single point with band energies, 3 runs (18 atoms, 200 k-points, bands at 56 k-points, spin-polarised): 21 to 74 s each on 16 vCPUs, summing to 2.1 min.", "Together these used 4.1 vCPU-hours."]}}